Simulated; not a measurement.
{"formula": "SrSnF6", "space_group": "R-3m", "property": "refractive index and optical absorption", "method": {"name": "r²SCAN by independent particles, moved to HSE06's gap, without excitons, local fields, phonons or spin–orbit coupling", "program": "dft", "known_error": "In our tests on 54 crystals with direct gaps over 1.2 eV, it missed the refractive index measured below the gap by 3% on average, while Abbe numbers were about a quarter too high, and absorption near the edge was often only half the measured."}, "notes": ["The onsets rest on HSE06's gap, which is too narrow in such halides, and leave out excitons, which lower a real edge and so take back part of that error. In our tests on five, that gap lay from 1.5 eV under the measured edge of absorption to 0.3 above it.", "The remaining notes are on the crystal's structure and ground state.", "The gap of a halide in r²SCAN is typically 25 to 35% too narrow, by our tests."], "caution": "The crystal's structure or ground state is in some doubt; see the notes after the results.", "structure": {"cell": {"a": 7.26, "c": 7.224}, "sites": [["Sr", "3a", 0, 0, 0], ["Sn", "3b", 0, 0, 0.5], ["F", "18h", 0.1221, 0.8779, 0.6704]], "relaxed_in": "r²SCAN", "starting_structure": "a calculated one from the Open Quantum Materials Database"}, "values": {"refractive_index_at_long_wavelengths": 1.48, "electronic_permittivity": 2.2, "refractive_index_at_589_nm": 1.49, "refractive_index_at_589_nm_by_polarisation": {"across c": 1.48, "along c": 1.51}, "birefringence_at_long_wavelengths": 0.027, "birefringence_at_589_nm": 0.028, "abbe_number": 92, "onset_of_direct_absorption_at_1_per_μm_eV": 7.88, "onset_above_band_gap_eV": 0.61, "onset_of_direct_absorption_at_10_per_μm_eV": 8.41, "direct_absorption_at_589_nm_per_μm": 0, "efficiency_of_an_ideal_solar_cell_0.5_μm_thick_by_direct_absorption_percent": 0.0}, "ground_state": {"method": "r²SCAN", "program": "dft", "energy_above_hull_meV_per_atom": 23, "magnetic_order": "none"}, "notes_on_the_results": {"notes": ["Every transition is moved up by 1.46 eV, which makes the least direct gap 7.27 eV, as in HSE06. That is also its band gap.", "The transition across r²SCAN's least direct gap, at Γ, is forbidden or nearly so: its Kane energy 2|p|²/m is under 0.01 eV. The first transition at that point whose mean Kane energy is 1 eV or more lies 0.60 eV higher.", "Direct absorption that is under 1 per μm, but can still matter in a thick piece, begins at the least direct gap of 7.27 eV.", "Some polarisation reaches 1 per μm at 7.87 eV, and at 8.36 eV all of them do, a spread of 0.49 eV. By axis, it is first reached at 7.87 eV across c and 8.36 eV along c.", "Up to 14 eV, the mean ε₂, smoothed by 0.1 eV, has peaks of 1.4 at 9.5 eV and 2.9 at 12.8 eV.", "The remaining notes are on the crystal's structure and ground state.", "The crystal lies 23 meV per atom above another structure of this formula, one from our own calculations in space group P4_2/m."]}, "run_times": {"this_property": ["HSE06 single point with band energies (8 atoms, 54 k-points, bands at 2 k-points): 14 s on 16 vCPUs (Intel Xeon).", "r²SCAN single point with independent-particle optics (8 atoms, 160 k-points, 64 bands, k·p interpolation between the k-points): 34 s on 4 vCPUs (Intel Xeon).", "r²SCAN single point with independent-particle optics (8 atoms, 160 k-points, 1 k-point for the optics, 22 empty bands): 10 s on 4 vCPUs (Intel Xeon).", "Together these used 6.7 vCPU-minutes."]}}